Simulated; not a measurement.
{"formula": "ScIn(BO3)2", "space_group": "R-3", "property": "point defect", "of": {"defect": "N on O's site"}, "method": {"name": "HSE06 supercell at one k-point, with the atoms held where r²SCAN left them after a search in PBEsol, and corrected for its size", "program": "VASP 6.6.1, with our DFT code for the band gap and the permittivities, and pydefect 0.10.1 for the correction"}, "notes": ["Charges from +1 to −1 were calculated, in a supercell of 80 atoms whose images lie 9.6 Å apart. There, at one mean-value k-point, away from Γ, VASP relaxed eight defect structures with PBEsol, and then, with r²SCAN, the best at each charge that the defect held. A relaxation stops, often at its first step in the second functional, once it is predicted to gain under 4 meV more in the first or 8 meV in the second, and that gain is counted. One that runs out of steps may have up to 50 meV left. The size correction (after Kumagai and Oba) uses a static permittivity of 10.4 to 10.9 by axis.", "Only the nearest neighbours are listed, so longer bonds may be left out.", "The remaining notes are on the crystal's structure and ground state.", "The gap in r²SCAN is typically 20 to 30% too narrow, by our tests."], "caution": "Some of these results are doubtful; see the notes after them.", "values": {"host_band_gap_eV": 5.97, "stable_charges": [0, -1], "further_charges_may_be_stable": true, "transition_levels": [{"charges": "0/-1", "above_valence_band_eV": 2.81, "below_conduction_band_eV": 3.17}]}, "structure": {"cell": {"a": 4.804, "c": 15.387}, "sites": [["Sc", "3a", 0, 0, 0], ["In", "3b", 0, 0, 0.5], ["B", "6c", 0, 0, 0.2503], ["O", "18f", 0.0084, 0.2907, 0.7493]], "relaxed_in": "r²SCAN", "starting_structure": "a calculated one, made by putting other elements into a structure from the Materials Project or the Crystallography Open Database and relaxing it with the learned potential PET-OMat"}, "ground_state": {"method": "r²SCAN", "program": "our DFT code", "energy_above_hull_meV_per_atom": 0, "magnetic_order": "none"}, "notes_on_the_results": {"notes": ["VASP then ran HSE06 on three of the defect's structures and on the perfect cell, with the atoms held. Those are the states that were stable in r²SCAN or might become so, and the hybrid hasn't tested any other charge. The valence-band top is the perfect cell's highest level, moved by r²SCAN's step from its k-point to the true top, and the gap of 6.0 eV is HSE06's by our DFT code.", "The study in r²SCAN has these doubts. At a charge of +1, but for the move of the valence-band top to HSE06's, holes are bound hardly more deeply than in the perfect crystal, if at all, and may lie on the host. So that charge isn't counted. Whether a charge more positive than 0 is stable isn't known, since that turns on an energy that this method can't give. The hybrid ran only on its structures, so a level beside a charge of +1 isn't settled here either.", "As the Fermi level rises through the gap, the defect's charge goes from 0 to −1. (0/−1) lies 2.81 eV above the valence-band top and 3.17 eV below the conduction-band bottom. No positive state was found to be stable in the gap (though +1 misses by under 0.01 eV).", "Counting from the valence-band top, the study from r²SCAN's energies, in the same gap, has (+1/0) at 0.35 eV; (0/−1) at 2.81 eV. Not all of that study's levels are settled.", "At a charge of −1, it has 1 B at 1.39 Å, 1 Sc at 2.03 Å and 1 In at 2.09 Å, where O had 1 B at 1.38 Å, 1 Sc at 2.12 Å and 1 In at 2.18 Å. At a charge of 0, with one unpaired electron and 80% of the atoms' spin on one N, it has 1 B at 1.44 Å, 1 In at 2.17 Å and 1 Sc at 2.20 Å, where O had 1 B at 1.38 Å, 1 Sc at 2.12 Å and 1 In at 2.18 Å.", "At a charge of +1, HSE06 leaves a force of 1.1 eV/Å, net of any in the perfect cell, on an atom of a localised state that misses being stable by 0.00 eV, so that state might gain up to some tenths of an eV by relaxing.", "HSE06 often makes so wide a gap too narrow, by a few tenths of an eV or, in the widest, by over 2 eV, so levels may lie further from one edge or both than is given, and one just inside the true gap may be missed."], "on_the_method": {"known_error": "Only two deep acceptors' levels were checked, which were 0.06 and 0.13 eV deeper than measured."}}, "run_times": {"this_property": ["Our DFT code, r²SCAN single point (10 atoms, 100 k-points): 7 s on 4 vCPUs (Intel Xeon Platinum 8488C).", "Our DFT code, HSE06 single point with band energies (10 atoms, 4×4×4 k-mesh, bands at 1 k-point): 16 s on 16 vCPUs (AMD EPYC).", "Our DFT code, r²SCAN single point with band energies (10 atoms, 196 k-points, bands at 4 k-points): 6 s on 4 vCPUs (Intel Xeon).", "Our DFT code, r²SCAN DFPT Γ-point phonons, permittivity and Born charges with their ground state (10 atoms, 100 k-points, further k-points of its own for the field's response): 15 s on 16 vCPUs (AMD EPYC).", "pydefect, finite-size charge corrections, 9 runs: 2 to 3 s each on 4 vCPUs (AMD EPYC), summing to 22 s.", "Its runs, timed or not, include those on the perfect crystal, and the semilocal search for the defect's structures."]}}